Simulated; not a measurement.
{"property": "energy of a planar fault", "host": "Al", "host_structure": "fcc", "fault": "coherent twin boundary on (1 1 1)", "series": ["The coherent twin boundary on (1 1 1) in fcc crystals", "Planar faults in fcc Al"], "definition": "The energy is the excess over the perfect crystal, for each unit of the fault's area.", "method": "r²SCAN, with plane waves and PAW, in a periodic cell of 16 atoms with no vacuum, and two boundaries in its 37 Å. The stacking defines the structure, so none was searched for. The atoms and the cell relaxed along the normal, keeping the threefold symmetry. The plane waves faded out smoothly about a cutoff of 300 eV, with Gaussian smearing of 0.2 eV, and energies are taken to zero width. The k-mesh was 39×39×3, shifted off Γ. The DFT code's search for lower electronic states ran on each final structure, and included magnetic ones. PBEsol, RPBE and LDA repeated it as single points on r²SCAN's structures, at 300, 300 and 300 eV. The structures were scaled by 1.005 for PBEsol, 1.018 for RPBE and 0.997 for LDA, which brings the pure host to that functional's own volume. There is no spin–orbit coupling, and no vibration or temperature. Neighbours are listed out to 3.45 Å, or to 1.22 times the nearest one's distance if that is more.", "known_errors": "Against measured intrinsic faults in eight fcc metals, three of them from compilations, the median error was 7% (11 mJ/m²) in r²SCAN, 9% in PBEsol and 21% in RPBE. Other stackings weren't checked, nor any hcp metal but Co. Cells half as long again moved 14 faults' energies by 1.2 mJ/m² (0.5%) on average, and at most by 9 (2.5%). A metal's expansion is an estimate, corrected by its leftover stress and a guessed stiffness, and can differ by 0.05 Å from its relaxed structure's.", "fault_energy_mJ_per_m2": {"r2SCAN": 63.5, "PBEsol": 54.3, "RPBE": 51.8, "LDA": 57.0}, "agreement": "The methods agree on the sign. They span 11.7, or 21% of their mean size.", "at_the_fault_r2SCAN": {"energy_for_each_cell_of_the_plane_meV": 27.4, "area_of_that_cell_ang2": 6.91, "expansion_along_the_normal_ang": 0.02, "before_relaxing_mJ_per_m2": 65.8, "layers_by_cubic_or_hexagonal_stacking": "cccchccccccchccc", "nearest_inequivalent_atoms": [{"element": "Al", "height_ang": -4.62, "stacking": "cubic", "neighbours_ang": "3 Al at 2.819, 9 Al at 2.825"}, {"element": "Al", "height_ang": -2.32, "stacking": "cubic", "neighbours_ang": "3 Al at 2.819, 6 Al at 2.825, 3 Al at 2.838"}, {"element": "Al", "height_ang": 0.0, "stacking": "hexagonal", "neighbours_ang": "6 Al at 2.825, 6 Al at 2.838"}]}, "perfect_crystal_r2SCAN": {"space_group": "Fm-3m (225)", "unstrained_cell_to_which_the_indices_refer": {"a_ang": 3.995, "b_ang": 3.995, "c_ang": 3.995, "alpha": 90.0, "beta": 90.0, "gamma": 90.0}, "bulk_modulus_at_fixed_shape_and_sites_GPa": 92, "atoms": [{"element": "Al", "neighbours_ang": "12 Al at 2.825"}]}, "structure_r2SCAN": {"space_group": "P6_3/mmc (194)", "cell_ang": [[2.825, 0.0, 0.0], [1.412, 2.446, 0.0], [0.0, 0.0, 36.947]], "atoms_ang": ["Al 0.000 0.000 -0.020", "Al 2.825 1.631 2.287", "Al 1.412 0.815 4.594", "Al 0.000 0.000 6.894", "Al 2.825 1.631 9.217", "Al 0.000 0.000 11.540", "Al 1.412 0.815 13.839", "Al 2.825 1.631 16.146", "Al 0.000 0.000 18.453", "Al 1.412 0.815 20.761", "Al 2.825 1.631 23.068", "Al 0.000 0.000 25.367", "Al 1.412 0.815 27.690", "Al 0.000 0.000 30.013", "Al 2.825 1.631 32.312", "Al 1.412 0.815 34.620"]}, "run_times": ["r²SCAN relaxation of the perfect crystal, in the DFT code (1 atoms): 9 s on 8 vCPUs (AMD EPYC).", "r²SCAN relaxation of a fault, with single points of it and of the perfect crystal, in the DFT code (16 atoms): 157 s on 16 vCPUs (Intel Xeon 6975P-C).", "PBEsol search for the perfect crystal's volume, in the DFT code (1 atoms): 4 s on 8 vCPUs (AMD EPYC).", "PBEsol single points on r²SCAN's structures, in the DFT code (16 atoms): 59 s on 16 vCPUs (AMD EPYC 9755).", "RPBE search for the perfect crystal's volume, in the DFT code (1 atoms): 5 s on 8 vCPUs (AMD EPYC).", "RPBE single points on r²SCAN's structures, in the DFT code (16 atoms): 79 s on 16 vCPUs (Intel Xeon Platinum 8488C).", "LDA search for the perfect crystal's volume, in the DFT code (1 atoms): 4 s on 8 vCPUs (AMD EPYC).", "LDA single points on r²SCAN's structures, in the DFT code (16 atoms): 52 s on 16 vCPUs (Intel Xeon 6975P-C)."]}